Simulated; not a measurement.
{"formula": "CsCuSbSe3", "space_group": "P2_1/m", "property": "Bader charges", "method": {"name": "r²SCAN+rVV10, with Bader's analysis of the density", "program": "our DFT code", "known_error": "In our tests on over 100 crystals, our DFT code's and VASP's mean charges of an element differed by 0.01 e in the median, and by about 0.3 e at most, in perchlorates, where our DFT code's match a calculation with all the electrons."}, "notes": ["Sites are numbered by element in the order of the structure's list, and are given only where an element's atoms differ by 0.05 e or more.", "A Bader charge is not an oxidation state: in a salt it's usually smaller, and in an alloy it also counts how the atoms share the space.", "Our own script averages the atoms' charges, and gives any maximum of the density on a bond between two like atoms of a non-metal or metalloid to those atoms.", "Electrons between the atoms, as in an electride, count as an atom's unless the density has a maximum there.", "The values leave out spin–orbit coupling."], "structure": {"cell": {"a": 9.784, "b": 3.995, "c": 9.819, "beta": 113.17}, "sites": [["Cs", "2e", 0.2115, 0.25, 0.2496], ["Cu", "2e", 0.0689, 0.25, 0.5797], ["Sb", "2e", 0.6704, 0.25, 0.1418], ["Se", "2e", 0.1265, 0.25, 0.8515], ["Se", "2e", 0.5233, 0.25, 0.832], ["Se", "2e", 0.8015, 0.25, 0.4527]], "relaxed_in": "r²SCAN+rVV10", "starting_structure": "a calculated one from the Alexandria database"}, "values": {"mean_charges_e": {"Cs": 0.79, "Cu": 0.41, "Sb": 1.12, "Se": -0.77}, "charges_of_unlike_sites_e": {"Se1": -0.82, "Se2": -0.78, "Se3": -0.71}, "mean_basin_volumes_Å3": {"Cs": 37.2, "Cu": 13.6, "Sb": 20.4, "Se": 33.3}}, "ground_state": {"method": "r²SCAN+rVV10", "program": "our DFT code", "energy_above_hull_meV_per_atom": 47, "magnetic_order": "none"}, "notes_on_the_results": {"notes": ["The basins leave out 3% of the cell, where the density is under 0.001 electrons per bohr³."]}, "run_times": {"this_property": ["Our DFT code, r²SCAN+rVV10 single point with Bader charges (12 atoms, 240 k-points): 37 s on 16 vCPUs (Intel Xeon)."]}}